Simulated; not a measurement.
{"formula": "Ca4Au3Bi", "space_group": "I4/mmm", "property": "electric field gradients and quadrupole couplings", "method": {"name": "r²SCAN", "program": "dft", "known_error": "These runs use's own PAW data, which differ from the ground state's."}, "notes": ["Spin–orbit coupling is left out, which can move the gradients at and beside Au and Bi. In our tests it moved some heavy elements' by next to nothing, and Bi's in Bi₂Se₃ by over half."], "structure": {"cell": {"a": 5.273, "c": 14.537}, "sites": [["Ca", "8g", 0, 0.5, 0.1302], ["Au", "2a", 0, 0, 0], ["Au", "4e", 0, 0, 0.2451], ["Bi", "2b", 0, 0, 0.5]], "relaxed_in": "r²SCAN", "starting_structure": "a calculated one from the Alexandria database"}, "values": {"sites": {"Ca": {"Vzz_1e21_V_per_m2": 0.38, "asymmetry": 0.2, "isotope": "43Ca", "quadrupole_coupling_size_MHz": 0.371, "highest_NQR_line_MHz": 0.079}, "Au1": {"Vzz_1e21_V_per_m2": null}, "Au2": {"Vzz_1e21_V_per_m2": 10.9, "asymmetry": 0.0, "isotope": "197Au", "quadrupole_coupling_size_MHz": 144, "highest_NQR_line_MHz": 71.9}, "Bi": {"Vzz_1e21_V_per_m2": 13.4, "asymmetry": 0.0, "Vzz_axis": "along c", "isotope": "209Bi", "quadrupole_coupling_size_MHz": 137, "highest_NQR_line_MHz": 22.8}}}, "ground_state": {"method": "r²SCAN", "program": "dft", "energy_above_hull_meV_per_atom": 62, "magnetic_order": "none"}, "notes_on_the_results": {"notes": ["The gradients are for atoms at rest. Vzz is the tensor's principal value of largest size. A coupling is the size of eQVzz/h, for the isotope's tabulated quadrupole moment Q (Stone, IAEA, INDC(NDS)-0833, 2021, and for Bi arXiv:2503.19488). A site's number counts its element's sites in the structure's order.", "In 10²¹ V/m², Vzz comes out as +0.1 (asymmetry 0.00) at Au1. That isn't given as a value, since it changes much with the k-points.", "By Löwdin's projections in the DFT code, Bi's p orbital along the axis of Vzz holds 1.33 electrons, and the two across it 1.39 each on average. These counts move charge from anions to cations, so they compare only between sites with like neighbours, and to about 0.03 electron. In our tests an imbalance of under 0.2 electron followed the gradient poorly.", "The gradient at Au2 is less sure than the known error says. Those of linear gold(I) were 11 to 38% too small, and those of square-planar gold(III) up to 1.9 mm/s off, most of all where the measured one is near zero.", "At Ca and Au2, a coarser mesh of k-points may change the gradient by up to a quarter, or by 0.04 × 10²¹ V/m² where it is small."]}, "run_times": {"this_property": ["r²SCAN single point with electric field gradients (8 atoms, 1,944 k-points): 98 s on 4 vCPUs (Intel Xeon).", "r²SCAN single point with electric field gradients on a coarser k-mesh as a check (8 atoms, 864 k-points): 66 s on 4 vCPUs (Intel Xeon).", "r²SCAN single point (8 atoms, 512 k-points): 21 s on 4 vCPUs (AMD EPYC).", "Together these used 12 vCPU-minutes."]}}